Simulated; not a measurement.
{"material": "amorphous Hf₀.₇Nb₀.₃O₁.₈₄N₀.₂ on InGaAs₂", "family": "amorphous insulators on silicon, germanium and other cubic channels", "design": {"channel": "InGaAs2", "host": "Hf", "guest": "Nb", "share": 0.3, "nitrogen": 0.1}, "what": "one periodic stack of amorphous Hf₀.₇Nb₀.₃O₁.₈₄N₀.₂ and InGaAs₂(001), with two interfaces", "formula": "Ga24Hf32In24Nb14As40N10O96", "method": "A stack is periodic, with two abrupt interfaces on InGaAs₂(001), and has no native oxide, interlayer, hydrogen or fixed charge. Both of the channel's faces end in Ga and In. The insulator has just enough extra anions to take the electrons of the faces' cut bonds. The channel is an unstrained, ordered cell of eight atoms, and not a random alloy. The insulator was melted and quenched between the faces by the learned potential PET-MAD, with every mass set to 25 u, under restraints that keep the channel whole, its back bonds free of anions, the anions apart and the film unpolarised. Then r²SCAN relaxed it for up to about eight steps at one k-point, with the channel's inner planes held, and lined up the two sides by the potentials at their atoms. The insulator's edges are medians over 6 cells of the glass alone, which PET-MAD quenched and r²SCAN relaxed. They are from PBE0 with 1/ε∞ of exact exchange, in one snapshot of PET-MAD's zero-point and 300 K vibrations. The channel's edges are HSE06's at r²SCAN's lattice, with the valence edge raised as spin–orbit coupling raises r²SCAN's. The code is our DFT code, but for the channel's lattice and spin–orbit shift and the glass's ε∞, which are VASP's.", "check_against_measurements": {"summary": "This method failed its check, against internal photoemission from one group on 12 channels and photoemission from seven groups on silicon. Between channels, a change in the insulator's conduction edge over the channel's valence edge was 0.68 eV off (root mean square), where 0.5 was allowed and predicting no change gives 0.70. A change of insulator was 0.69 eV off for electrons, against 0.64, and 0.87 for holes, against 0.92. Without silica, both were about twice as far off as predicting no change. Against internal photoemission, the conduction edges of insulators other than silica lay 0.5 eV too low on silicon, on average, and 0.5 eV too high on germanium. Barriers for holes were 0.7 eV too high on average, and Al₂O₃'s and HfO₂'s on silicon 0.9 to 2.3 eV too high. Nine of the alloy channels weren't compared, SiGe among them. The channel's gap, which the barrier for electrons subtracts, is unchecked, as are the density, the permittivity and the bonds.", "properties": {}}, "caveats": ["The potential feels no long-range field, and it sets where the ions near the interface end up, and so the interface's dipole. Melting eight pairs again in r²SCAN moved their mean barriers by up to 0.7 eV, and the standard errors leave that out.", "A stack has a gap if r²SCAN gives it over 0.3 eV at its one k-point. The others are averaged in, and the mean is unsound if they are the majority.", "By our own rule, a cell is partly crystallised if its cations' strongest Bragg peak is over half a perfect crystal's. Glassy ones have 0.15 to 0.4 of it, and some lie between.", "The hybrid's gaps of these glasses can miss those of real films by about 2 eV either way. Silica's is 9.9 eV against a measured 8.9 (Afanas'ev and Stesmans, 2000)."], "against_photoemission": "This very pair wasn't compared. In the check's HfO₂ on InGaAs₂, the insulator's conduction edge over the channel's valence edge is within 0.1 eV of one group's measured value, and the barrier for holes is 0.55 eV above what follows from that group's gap of the insulator. Nitrogen moves the valence edge, and this design may miss by another amount.", "this_stack": {"electron_barrier_ev": 1.972, "hole_barrier_ev": 2.252, "r2scan_gap_at_one_k_point_ev": 1.318}, "mean_of_all_stacks": {"electron_barrier_ev": 1.902, "hole_barrier_ev": 2.322, "percent_with_a_gap": 100.0}, "partly_crystallised": false, "strongest_bragg_peak_of_the_cations": 0.291, "mean_atom_of_the_channel_faces": {"bonds_to_insulator_anions": 2.188, "bonds_to_insulator_cations": 0.062, "bonds_along_the_face": 0.0, "share_with_under_four_bonds": 0.062}, "largest_force_left_ev_angstrom": 0.228, "quench_ps": 13.8, "structure_from_learned_potential": {"lattice_angstrom": [[11.782, 0.0, 0.0], [0.0, 11.782, 0.0], [0.0, 0.0, 30.871]], "sites_fractional": [["Ga", 0.9739, 0.9477, 0.4758], ["In", 0.2884, 0.2988, 0.4742], ["Ga", 0.0099, 0.5305, 0.471], ["In", 0.2419, 0.7418, 0.4717], ["Ga", 0.4472, 0.9885, 0.4743], ["In", 0.7839, 0.2901, 0.4862], ["Ga", 0.5142, 0.5067, 0.467], ["In", 0.7236, 0.735, 0.4703], ["As", 0.1191, 0.3833, 0.4306], ["As", 0.384, 0.142, 0.4272], ["As", 0.1078, 0.8693, 0.4241], ["As", 0.3874, 0.6287, 0.425], ["As", 0.6305, 0.367, 0.4293], ["As", 0.8864, 0.1229, 0.4406], ["As", 0.6004, 0.8846, 0.4318], ["As", 0.8782, 0.6337, 0.4242], ["Ga", 0.0036, 0.2468, 0.3846], ["In", 0.2495, 0.0044, 0.3832], ["Ga", 0.9957, 0.7498, 0.378], ["In", 0.2518, 0.5017, 0.38], ["Ga", 0.5064, 0.2517, 0.3803], ["In", 0.7497, 0.0041, 0.3851], ["Ga", 0.5012, 0.7546, 0.3803], ["In", 0.7504, 0.4992, 0.3797], ["As", 0.1151, 0.125, 0.3339], ["As", 0.385, 0.375, 0.3339], ["As", 0.1151, 0.625, 0.3339], ["As", 0.385, 0.875, 0.3339], ["As", 0.6151, 0.125, 0.3339], ["As", 0.885, 0.375, 0.3339], ["As", 0.6151, 0.625, 0.3339], ["As", 0.885, 0.875, 0.3339], ["Ga", 0.0, 0.0, 0.2862], ["In", 0.25, 0.25, 0.2862], ["Ga", 0.0, 0.5, 0.2862], ["In", 0.25, 0.75, 0.2862], ["Ga", 0.5, 0.0, 0.2862], ["In", 0.75, 0.25, 0.2862], ["Ga", 0.5, 0.5, 0.2862], ["In", 0.75, 0.75, 0.2862], ["As", 0.1151, 0.375, 0.2385], ["As", 0.385, 0.125, 0.2385], ["As", 0.1151, 0.875, 0.2385], ["As", 0.385, 0.625, 0.2385], ["As", 0.6151, 0.375, 0.2385], ["As", 0.885, 0.125, 0.2385], ["As", 0.6151, 0.875, 0.2385], ["As", 0.885, 0.625, 0.2385], ["Ga", 0.0, 0.25, 0.1908], ["In", 0.25, 0.0, 0.1908], ["Ga", 0.0, 0.75, 0.1908], ["In", 0.25, 0.5, 0.1908], ["Ga", 0.5, 0.25, 0.1908], ["In", 0.75, 0.0, 0.1908], ["Ga", 0.5, 0.75, 0.1908], ["In", 0.75, 0.5, 0.1908], ["As", 0.1151, 0.125, 0.1431], ["As", 0.385, 0.375, 0.1431], ["As", 0.1151, 0.625, 0.1431], ["As", 0.385, 0.875, 0.1431], ["As", 0.6151, 0.125, 0.1431], ["As", 0.885, 0.375, 0.1431], ["As", 0.6151, 0.625, 0.1431], ["As", 0.885, 0.875, 0.1431], ["Ga", 0.0078, 0.9955, 0.0925], ["In", 0.2452, 0.2522, 0.0945], ["Ga", 0.995, 0.5089, 0.0966], ["In", 0.2555, 0.7451, 0.0945], ["Ga", 0.4974, 0.0028, 0.096], ["In", 0.7545, 0.2437, 0.0938], ["Ga", 0.5017, 0.4958, 0.0976], ["In", 0.7601, 0.7451, 0.0942], ["As", 0.1112, 0.3906, 0.0507], ["As", 0.3807, 0.1243, 0.0461], ["As", 0.1462, 0.8862, 0.0446], ["As", 0.3837, 0.6049, 0.0488], ["As", 0.6209, 0.3818, 0.0497], ["As", 0.8863, 0.1157, 0.0422], ["As", 0.6148, 0.8691, 0.0507], ["As", 0.8997, 0.6313, 0.0415], ["Ga", 0.9761, 0.2845, 0.0076], ["In", 0.3205, 0.9698, 0.9872], ["Ga", 0.0531, 0.7459, 0.9989], ["In", 0.2425, 0.4968, 0.994], ["Ga", 0.5111, 0.2489, 0.0061], ["In", 0.7215, 0.0041, 0.9989], ["Ga", 0.5143, 0.7255, 0.0081], ["In", 0.7456, 0.5102, 0.9994], ["Hf", 0.376, 0.4328, 0.7685], ["Hf", 0.728, 0.0075, 0.777], ["Nb", 0.6577, 0.3694, 0.7281], ["Hf", 0.4081, 0.7124, 0.7041], ["O", 0.7775, 0.49, 0.5901], ["O", 0.6816, 0.1606, 0.6204], ["O", 0.1439, 0.8703, 0.5422], ["O", 0.2832, 0.3399, 0.71], ["Hf", 0.2203, 0.2046, 0.7401], ["Hf", 0.36, 0.6853, 0.5884], ["Hf", 0.304, 0.0256, 0.8831], ["O", 0.9354, 0.0005, 0.8729], ["O", 0.4861, 0.74, 0.7652], ["O", 0.2745, 0.3997, 0.9408], ["O", 0.6969, 0.4666, 0.935], ["O", 0.1426, 0.0441, 0.7673], ["O", 0.5292, 0.6589, 0.5779], ["O", 0.4131, 0.4165, 0.4974], ["Hf", 0.6325, 0.6647, 0.786], ["Nb", 0.6606, 0.5981, 0.5594], ["O", 0.3672, 0.8792, 0.7024], ["O", 0.8373, 0.3323, 0.74], ["O", 0.1984, 0.7267, 0.7024], ["Nb", 0.1653, 0.7537, 0.8287], ["O", 0.1223, 0.601, 0.8282], ["N", 0.0898, 0.6521, 0.4979], ["Nb", 0.3104, 0.919, 0.5481], ["Hf", 0.3082, 0.7252, 0.9334], ["O", 0.7951, 0.2879, 0.5544], ["O", 0.3078, 0.4137, 0.8364], ["Hf", 0.851, 0.6513, 0.86], ["Hf", 0.8866, 0.5124, 0.7451], ["Nb", 0.9913, 0.2979, 0.6732], ["N", 0.6816, 0.5922, 0.8487], ["Hf", 0.6331, 0.427, 0.8296], ["O", 0.0509, 0.6052, 0.6527], ["O", 0.501, 0.1965, 0.8639], ["Nb", 0.1462, 0.5139, 0.5975], ["O", 0.2342, 0.8927, 0.9285], ["Hf", 0.3263, 0.9896, 0.6489], ["N", 0.3447, 0.8557, 0.6041], ["O", 0.3668, 0.2508, 0.7757], ["N", 0.4425, 0.0119, 0.5344], ["Hf", 0.801, 0.8611, 0.5828], ["O", 0.0214, 0.7744, 0.8623], ["O", 0.1775, 0.6616, 0.969], ["Hf", 0.5749, 0.5819, 0.9138], ["Hf", 0.3789, 0.3414, 0.8987], ["O", 0.7204, 0.8891, 0.6444], ["N", 0.8372, 0.6018, 0.6852], ["O", 0.4983, 0.3964, 0.7152], ["O", 0.6943, 0.36, 0.6696], ["O", 0.1602, 0.9316, 0.8498], ["O", 0.3052, 0.918, 0.4777], ["O", 0.176, 0.6887, 0.5918], ["Hf", 0.785, 0.0552, 0.6526], ["O", 0.2714, 0.2051, 0.8865], ["O", 0.5943, 0.2918, 0.7837], ["O", 0.0981, 0.2502, 0.97], ["Hf", 0.4541, 0.8935, 0.8021], ["O", 0.4565, 0.9196, 0.8654], ["O", 0.6254, 0.8324, 0.8172], ["O", 0.599, 0.4436, 0.5503], ["O", 0.3016, 0.259, 0.5398], ["O", 0.0356, 0.2112, 0.7294], ["O", 0.615, 0.637, 0.9769], ["Nb", 0.4786, 0.1589, 0.8043], ["Hf", 0.7186, 0.744, 0.6781], ["O", 0.7732, 0.3369, 0.849], ["O", 0.6803, 0.9638, 0.5596], ["O", 0.8736, 0.369, 0.9766], ["O", 0.9001, 0.5211, 0.8932], ["O", 0.542, 0.2401, 0.565], ["O", 0.9877, 0.8289, 0.9559], ["O", 0.7014, 0.0261, 0.8509], ["Hf", 0.2102, 0.9096, 0.7327], ["O", 0.0169, 0.6303, 0.7427], ["N", 0.548, 0.0333, 0.7775], ["O", 0.1262, 0.0706, 0.9125], ["O", 0.9258, 0.8595, 0.5205], ["O", 0.3532, 0.0542, 0.8179], ["O", 0.1067, 0.3751, 0.8789], ["Nb", 0.2137, 0.2335, 0.5934], ["O", 0.1355, 0.2923, 0.7921], ["O", 0.3433, 0.7567, 0.529], ["O", 0.9125, 0.4234, 0.4985], ["O", 0.5627, 0.7496, 0.9012], ["O", 0.6113, 0.1376, 0.9871], ["O", 0.522, 0.4329, 0.8788], ["Hf", 0.0715, 0.7825, 0.6533], ["O", 0.5054, 0.5215, 0.7943], ["N", 0.701, 0.5053, 0.7558], ["O", 0.7411, 0.688, 0.6128], ["O", 0.4822, 0.2742, 0.9465], ["Hf", 0.6672, 0.3319, 0.6031], ["N", 0.9501, 0.7564, 0.6033], ["O", 0.4753, 0.0458, 0.6325], ["O", 0.4059, 0.8104, 0.9766], ["O", 0.3833, 0.6155, 0.6476], ["Nb", 0.9564, 0.2685, 0.779], ["O", 0.9467, 0.8236, 0.6932], ["O", 0.728, 0.2031, 0.911], ["O", 0.5653, 0.6982, 0.6848], ["O", 0.1168, 0.2315, 0.6468], ["O", 0.2065, 0.4733, 0.6535], ["Hf", 0.0508, 0.9088, 0.9068], ["O", 0.7374, 0.7726, 0.7434], ["O", 0.3336, 0.3058, 0.6195], ["Hf", 0.3824, 0.4404, 0.6657], ["Hf", 0.9336, 0.3977, 0.5634], ["Hf", 0.4325, 0.3746, 0.5623], ["Hf", 0.0289, 0.9904, 0.8117], ["O", 0.5125, 0.4132, 0.6224], ["Hf", 0.8271, 0.1419, 0.8611], ["Nb", 0.0478, 0.7417, 0.5482], ["O", 0.7528, 0.0319, 0.7161], ["O", 0.8828, 0.1935, 0.6641], ["Nb", 0.8873, 0.5964, 0.6262], ["O", 0.2878, 0.8287, 0.7873], ["O", 0.3043, 0.5116, 0.5733], ["Nb", 0.6466, 0.8708, 0.8815], ["O", 0.2089, 0.4912, 0.7686], ["O", 0.41, 0.5925, 0.9305], ["N", 0.1063, 0.3544, 0.5726], ["O", 0.8074, 0.1543, 0.793], ["O", 0.7553, 0.7208, 0.5355], ["O", 0.8575, 0.6472, 0.7952], ["Hf", 0.1523, 0.5566, 0.7111], ["O", 0.8807, 0.921, 0.7882], ["O", 0.937, 0.4078, 0.6325], ["Nb", 0.1086, 0.2317, 0.9122], ["O", 0.3489, 0.5542, 0.7206], ["O", 0.2433, 0.0711, 0.5936], ["O", 0.9701, 0.4222, 0.7992], ["O", 0.278, 0.732, 0.8688], ["O", 0.8857, 0.9917, 0.6078], ["O", 0.9462, 0.2353, 0.9023], ["O", 0.9924, 0.1597, 0.8237], ["O", 0.1584, 0.9237, 0.6679], ["O", 0.6521, 0.9706, 0.9324], ["Nb", 0.1469, 0.4338, 0.8248], ["Hf", 0.9188, 0.7756, 0.7531], ["Hf", 0.8289, 0.375, 0.912], ["N", 0.999, 0.5585, 0.5703], ["Hf", 0.5616, 0.0707, 0.5795], ["O", 0.7845, 0.795, 0.8856], ["O", 0.4072, 0.052, 0.9334], ["O", 0.282, 0.0762, 0.7058], ["Hf", 0.5751, 0.132, 0.9224], ["O", 0.0771, 0.8354, 0.7759], ["O", 0.0207, 0.4307, 0.7119], ["O", 0.6187, 0.5999, 0.4945]]}, "structure_after_r2scan": {"lattice_angstrom": [[11.782, 0.0, 0.0], [0.0, 11.782, 0.0], [0.0, 0.0, 30.871]], "sites_fractional": [["Ga", 0.9721, 0.9421, 0.477], ["In", 0.2847, 0.2963, 0.4748], ["Ga", 0.0061, 0.5281, 0.4732], ["In", 0.2381, 0.7387, 0.4738], ["Ga", 0.4413, 0.9862, 0.477], ["In", 0.7807, 0.2872, 0.4873], ["Ga", 0.5116, 0.5027, 0.4689], ["In", 0.7208, 0.7343, 0.4727], ["As", 0.1156, 0.3826, 0.4315], ["As", 0.3816, 0.1393, 0.4281], ["As", 0.1057, 0.8651, 0.4247], ["As", 0.3864, 0.6274, 0.4267], ["As", 0.6276, 0.3639, 0.4304], ["As", 0.8867, 0.121, 0.4415], ["As", 0.5967, 0.8826, 0.4334], ["As", 0.8752, 0.6329, 0.426], ["Ga", 0.0024, 0.2464, 0.3848], ["In", 0.2467, 0.002, 0.3837], ["Ga", 0.9929, 0.7471, 0.3784], ["In", 0.2511, 0.5007, 0.381], ["Ga", 0.5042, 0.2499, 0.3808], ["In", 0.7479, 0.0017, 0.3862], ["Ga", 0.4998, 0.7528, 0.3811], ["In", 0.7487, 0.4973, 0.3809], ["As", 0.1151, 0.125, 0.3339], ["As", 0.385, 0.375, 0.3339], ["As", 0.1151, 0.625, 0.3339], ["As", 0.385, 0.875, 0.3339], ["As", 0.6151, 0.125, 0.3339], ["As", 0.885, 0.375, 0.3339], ["As", 0.6151, 0.625, 0.3339], ["As", 0.885, 0.875, 0.3339], ["Ga", 0.0, 0.0, 0.2862], ["In", 0.25, 0.25, 0.2862], ["Ga", 0.0, 0.5, 0.2862], ["In", 0.25, 0.75, 0.2862], ["Ga", 0.5, 0.0, 0.2862], ["In", 0.75, 0.25, 0.2862], ["Ga", 0.5, 0.5, 0.2862], ["In", 0.75, 0.75, 0.2862], ["As", 0.1151, 0.375, 0.2385], ["As", 0.385, 0.125, 0.2385], ["As", 0.1151, 0.875, 0.2385], ["As", 0.385, 0.625, 0.2385], ["As", 0.6151, 0.375, 0.2385], ["As", 0.885, 0.125, 0.2385], ["As", 0.6151, 0.875, 0.2385], ["As", 0.885, 0.625, 0.2385], ["Ga", 0.0, 0.25, 0.1908], ["In", 0.25, 0.0, 0.1908], ["Ga", 0.0, 0.75, 0.1908], ["In", 0.25, 0.5, 0.1908], ["Ga", 0.5, 0.25, 0.1908], ["In", 0.75, 0.0, 0.1908], ["Ga", 0.5, 0.75, 0.1908], ["In", 0.75, 0.5, 0.1908], ["As", 0.1151, 0.125, 0.1431], ["As", 0.385, 0.375, 0.1431], ["As", 0.1151, 0.625, 0.1431], ["As", 0.385, 0.875, 0.1431], ["As", 0.6151, 0.125, 0.1431], ["As", 0.885, 0.375, 0.1431], ["As", 0.6151, 0.625, 0.1431], ["As", 0.885, 0.875, 0.1431], ["Ga", 0.0077, 0.9944, 0.0929], ["In", 0.2447, 0.2526, 0.0941], ["Ga", 0.9987, 0.5067, 0.0957], ["In", 0.2553, 0.7449, 0.0948], ["Ga", 0.4982, 0.0017, 0.0961], ["In", 0.7539, 0.2432, 0.0943], ["Ga", 0.5025, 0.4946, 0.098], ["In", 0.7638, 0.7422, 0.094], ["As", 0.1176, 0.3936, 0.0487], ["As", 0.3785, 0.1205, 0.047], ["As", 0.1463, 0.8861, 0.045], ["As", 0.3817, 0.6011, 0.0498], ["As", 0.62, 0.38, 0.0502], ["As", 0.8832, 0.113, 0.0435], ["As", 0.6164, 0.8672, 0.052], ["As", 0.9035, 0.6287, 0.0407], ["Ga", 0.9748, 0.2816, 0.0104], ["In", 0.3165, 0.964, 0.9884], ["Ga", 0.0632, 0.7404, 0.9984], ["In", 0.2519, 0.4995, 0.9883], ["Ga", 0.5078, 0.2467, 0.0077], ["In", 0.7191, 0.0025, 0.9988], ["Ga", 0.5147, 0.7222, 0.0109], ["In", 0.7462, 0.5073, 0.0], ["Hf", 0.3669, 0.4263, 0.7711], ["Hf", 0.7224, 0.0015, 0.7797], ["Nb", 0.6492, 0.3628, 0.73], ["Hf", 0.3971, 0.7058, 0.7066], ["O", 0.7696, 0.4866, 0.592], ["O", 0.6753, 0.1567, 0.6225], ["O", 0.1373, 0.868, 0.5436], ["O", 0.2742, 0.3335, 0.7127], ["Hf", 0.2114, 0.1984, 0.7429], ["Hf", 0.3531, 0.6814, 0.5907], ["Hf", 0.2964, 0.0257, 0.8847], ["O", 0.9335, 0.9935, 0.877], ["O", 0.4751, 0.7352, 0.7675], ["O", 0.248, 0.3735, 0.9401], ["O", 0.6916, 0.4573, 0.937], ["O", 0.1343, 0.0381, 0.7697], ["O", 0.523, 0.6575, 0.5803], ["O", 0.4078, 0.4136, 0.4989], ["Hf", 0.6198, 0.6564, 0.7878], ["Nb", 0.6533, 0.5949, 0.5615], ["O", 0.36, 0.8739, 0.7046], ["O", 0.8281, 0.3245, 0.7432], ["O", 0.1923, 0.7193, 0.7046], ["Nb", 0.1603, 0.7497, 0.8303], ["O", 0.1137, 0.5971, 0.8309], ["N", 0.0862, 0.648, 0.5012], ["Nb", 0.3039, 0.915, 0.5508], ["Hf", 0.3291, 0.7248, 0.9305], ["O", 0.7866, 0.2859, 0.5558], ["O", 0.2986, 0.4091, 0.8389], ["Hf", 0.8369, 0.6453, 0.8626], ["Hf", 0.8778, 0.5065, 0.7475], ["Nb", 0.9859, 0.2922, 0.6747], ["N", 0.6695, 0.585, 0.8513], ["Hf", 0.6283, 0.4188, 0.8313], ["O", 0.0408, 0.5996, 0.6554], ["O", 0.4952, 0.1935, 0.8657], ["Nb", 0.1386, 0.5102, 0.5997], ["O", 0.237, 0.8859, 0.9294], ["Hf", 0.3208, 0.9855, 0.6511], ["N", 0.3395, 0.851, 0.6068], ["O", 0.3586, 0.2433, 0.7782], ["N", 0.4344, 0.0101, 0.5372], ["Hf", 0.7915, 0.8566, 0.5861], ["O", 0.019, 0.7744, 0.8644], ["O", 0.1885, 0.6645, 0.9672], ["Hf", 0.5671, 0.5705, 0.9162], ["Hf", 0.3717, 0.3382, 0.8991], ["O", 0.7135, 0.8837, 0.6478], ["N", 0.8268, 0.5946, 0.6877], ["O", 0.4898, 0.3902, 0.7177], ["O", 0.6872, 0.3558, 0.6717], ["O", 0.1587, 0.9268, 0.8516], ["O", 0.3013, 0.9136, 0.4808], ["O", 0.1682, 0.6866, 0.5956], ["Hf", 0.7777, 0.0511, 0.655], ["O", 0.2685, 0.2024, 0.886], ["O", 0.5851, 0.2848, 0.7856], ["O", 0.0906, 0.228, 0.9747], ["Hf", 0.4474, 0.8875, 0.8037], ["O", 0.4566, 0.9175, 0.8677], ["O", 0.6134, 0.821, 0.8206], ["O", 0.5892, 0.4415, 0.5523], ["O", 0.293, 0.2564, 0.541], ["O", 0.027, 0.2053, 0.7315], ["O", 0.6115, 0.6318, 0.9781], ["Nb", 0.4731, 0.1528, 0.8059], ["Hf", 0.7088, 0.7371, 0.6811], ["O", 0.7662, 0.3329, 0.8523], ["O", 0.6708, 0.9587, 0.5628], ["O", 0.8728, 0.3655, 0.9788], ["O", 0.8915, 0.5184, 0.896], ["O", 0.534, 0.2366, 0.5675], ["O", 0.9898, 0.8255, 0.9584], ["O", 0.6982, 0.0101, 0.8549], ["Hf", 0.2019, 0.9055, 0.7341], ["O", 0.0078, 0.6236, 0.745], ["N", 0.542, 0.0264, 0.7795], ["O", 0.1292, 0.0686, 0.9139], ["O", 0.9191, 0.855, 0.5212], ["O", 0.3482, 0.047, 0.8199], ["O", 0.0937, 0.3724, 0.8805], ["Nb", 0.2067, 0.2284, 0.5948], ["O", 0.1265, 0.2852, 0.7949], ["O", 0.3368, 0.7511, 0.5316], ["O", 0.909, 0.4191, 0.5], ["O", 0.5244, 0.7372, 0.9044], ["O", 0.6072, 0.1352, 0.9887], ["O", 0.516, 0.4262, 0.8804], ["Hf", 0.0651, 0.7756, 0.6549], ["O", 0.4959, 0.5163, 0.7965], ["N", 0.6926, 0.4962, 0.7596], ["O", 0.7333, 0.6844, 0.6153], ["O", 0.4742, 0.2725, 0.9483], ["Hf", 0.659, 0.3275, 0.6049], ["N", 0.9426, 0.7515, 0.605], ["O", 0.4694, 0.0444, 0.6364], ["O", 0.4083, 0.8084, 0.9794], ["O", 0.3771, 0.6107, 0.6501], ["Nb", 0.948, 0.2611, 0.7812], ["O", 0.9408, 0.8164, 0.6957], ["O", 0.7249, 0.1925, 0.9136], ["O", 0.5577, 0.6872, 0.69], ["O", 0.1118, 0.2249, 0.6486], ["O", 0.1988, 0.4697, 0.6561], ["Hf", 0.0534, 0.9049, 0.9096], ["O", 0.7301, 0.7668, 0.746], ["O", 0.3248, 0.3017, 0.6215], ["Hf", 0.375, 0.435, 0.6678], ["Hf", 0.9272, 0.3934, 0.5648], ["Hf", 0.4246, 0.3708, 0.5638], ["Hf", 0.0235, 0.9821, 0.8143], ["O", 0.5043, 0.4079, 0.6246], ["Hf", 0.8239, 0.1288, 0.865], ["Nb", 0.0401, 0.7397, 0.5503], ["O", 0.7486, 0.0275, 0.719], ["O", 0.8773, 0.1873, 0.6668], ["Nb", 0.8781, 0.591, 0.6289], ["O", 0.2804, 0.8249, 0.7886], ["O", 0.2965, 0.5082, 0.5755], ["Nb", 0.6241, 0.8617, 0.8848], ["O", 0.1998, 0.4842, 0.771], ["O", 0.397, 0.5656, 0.9361], ["N", 0.0989, 0.351, 0.5755], ["O", 0.7966, 0.1475, 0.7974], ["O", 0.7495, 0.718, 0.5381], ["O", 0.849, 0.6408, 0.7979], ["Hf", 0.1434, 0.5501, 0.7135], ["O", 0.8747, 0.9153, 0.7909], ["O", 0.9297, 0.4026, 0.6347], ["Nb", 0.1117, 0.2332, 0.9168], ["O", 0.3403, 0.5472, 0.7231], ["O", 0.2396, 0.0652, 0.5954], ["O", 0.9623, 0.4158, 0.8019], ["O", 0.2801, 0.7264, 0.8679], ["O", 0.8772, 0.9878, 0.6099], ["O", 0.9466, 0.2294, 0.9052], ["O", 0.9835, 0.15, 0.8251], ["O", 0.1512, 0.917, 0.6698], ["O", 0.6362, 0.9628, 0.9349], ["Nb", 0.1348, 0.4302, 0.8268], ["Hf", 0.911, 0.7692, 0.7555], ["Hf", 0.8284, 0.3681, 0.9139], ["N", 0.9919, 0.5543, 0.5733], ["Hf", 0.5534, 0.067, 0.5825], ["O", 0.7573, 0.7773, 0.8919], ["O", 0.4009, 0.0499, 0.9353], ["O", 0.2735, 0.0697, 0.7085], ["Hf", 0.5676, 0.1285, 0.9243], ["O", 0.0701, 0.8286, 0.7782], ["O", 0.0121, 0.4234, 0.7144], ["O", 0.6158, 0.5971, 0.4966]]}, "definitions": "The barrier for holes is the channel's valence edge less the insulator's, and that for electrons is the insulator's conduction edge less the channel's. By our own rule, the glass's valence edge passes over one filled level for every 20 anions, which in oxides usually puts it 0.2 to 0.7 eV under the highest, and with nitrogen can put it further. Its conduction edge passes over up to as many empty levels that are spread over fewer than ten atoms.", "run_times": ["r²SCAN and HSE06 on the channel's crystal in our DFT code (8 atoms): 279 s on 16 vCPUs (AMD EPYC).", "melt, quench and vibrations of the glass with PET-MAD, 6 runs (101 atoms): 1,010 to 2,439 s each on 4 vCPUs (AMD EPYC, Intel Xeon).", "r²SCAN relaxation of the glass in our DFT code, 6 runs (101 atoms): 142 to 716 s each on 16 vCPUs (AMD EPYC, Intel Xeon).", "levels of the glass in our DFT code, once with HSE06 and twice with dielectric-dependent PBE0, 6 runs (101 atoms): 367 to 940 s each on 16 vCPUs (AMD EPYC, Intel Xeon).", "melt and quench of the insulator on the channel with PET-MAD, 10 runs (240 atoms): 1,214 to 1,780 s each on 16 vCPUs (AMD EPYC).", "r²SCAN relaxation of the stack in our DFT code, 10 runs (240 atoms): 435 to 1,199 s each on 16 vCPUs (Intel Xeon)."]}